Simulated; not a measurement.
{"formula": "MgPd8P2", "space_group": "C2/m", "property": "orbital make-up of the electronic states", "method": {"name": "r²SCAN, with Löwdin's projections of the states", "program": "our DFT code", "known_error": "In our tests on 61 crystals, our DFT code and VASP agreed within 0.05 eV on a centre and 1 point on a share nine times in ten, but another choice of orbitals often changes a share by 10 to 60% of itself, and typically moves a centre by 0.1 eV, or by 0.3 for an early metal's d and 0.7 for a metal's p."}, "notes": ["Our DFT code projects the states on free atoms' orbitals, made orthogonal by Löwdin's method, and our own script averages over energy, so counts and shares are approximate.", "A shell's centre is the mean energy of the middle 80% of its filled states, over all its element's atoms, and its marks are the means around their 10% and 90% points. Its count includes its share of the bonds, so a formally empty shell has one too.", "Energies are from the Fermi level, and states are counted down to −12 eV, or −17 for P 3p. A shell may have gaps between its marks, so its centre is a mean and needn't be a level. Weight in a distant band can pull a mark far out, and the centre too.", "Densities of states are of both spins, and are converged to about 5%, except beside narrow peaks and in dips. Those at the Fermi level are averaged over about 0.1 eV, so beside a steep edge they take in its tail.", "The rest of the states lies in shells that aren't named, such as most elements' outer s, or in no orbital, as between the atoms. Most metals' empty p shells aren't projected on, so their neighbours' counts and shares take in part of that weight."], "structure": {"cell": {"a": 7.349, "b": 10.692, "c": 4.351, "beta": 104.65}, "sites": [["Mg", "2a", 0, 0, 0], ["Pd", "4g", 0, 0.2484, 0], ["Pd", "4i", 0.3813, 0, 0.189], ["Pd", "8j", 0.194, 0.1303, 0.587], ["P", "4h", 0, 0.3228, 0.5]], "relaxed_in": "r²SCAN", "starting_structure": "a calculated one from the Alexandria database"}, "values": {"filled_shells": {"Pd 4d": {"electrons_per_atom": 9.3, "centre_eV": -3.08, "lower_mark_eV": -5.2, "upper_mark_eV": -1.3}, "P 3p": {"electrons_per_atom": 3.4, "centre_eV": -5.52, "lower_mark_eV": -7.1, "upper_mark_eV": -1.1}}, "states_at_the_fermi_level_per_eV_per_atom": 0.32, "mean_states_per_eV_per_atom_in_ranges_from_the_fermi_level": {"−1.5 to 0 eV": 0.71, "−0.3 to 0 eV": 0.32, "0 to 0.3 eV": 0.32, "0 to 1.5 eV": 0.32}, "shares_at_the_fermi_level_percent": {"Pd 4d": 51, "P 3p": 21, "the rest": 28}, "states_at_the_fermi_level_per_eV_per_atom_of_its_element": {"Pd 4d": 0.22, "P 3p": 0.37}}, "ground_state": {"method": "r²SCAN", "program": "our DFT code", "energy_above_hull_meV_per_atom": 39, "magnetic_order": "none"}, "notes_on_the_results": {"notes": ["Within 1.5 eV of the Fermi level the density of states, per eV and atom and averaged over about 0.1 eV, is highest (1.47) at the lower end of that range. Within 1.5 eV of the Fermi level it is lowest (0.27) at the upper end of that range."]}, "run_times": {"this_property": ["Our DFT code, r²SCAN single point with density of states (11 atoms, 324 k-points, 1,936-point k-mesh for the density of states): 43 s on 16 vCPUs (AMD EPYC)."]}}